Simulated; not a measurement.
{"formula": "Cs3Sb", "space_group": "P6_3/mmc", "property": "effective masses", "method": {"name": "r²SCAN+rVV10 without spin–orbit coupling or phonons, as the bare bands' conductivity masses, averaged over each edge's carriers at 300 K", "program": "The DFT code and BoltzTraP2 26.3.1"}, "notes": ["A carrier's mass is the harmonic mean over directions.", "The distance to the next band is the least at one k-point, among the states within 0.1 eV of the edge.", "Spin–orbit coupling on its heavy atoms can change the masses markedly."], "caution": "Some of these results are doubtful; see the notes after them.", "structure": {"cell": {"a": 6.547, "c": 11.599}, "sites": [["Cs", "2b", 0, 0, 0.25], ["Cs", "4f", "1/3", "2/3", 0.5843], ["Sb", "2c", "1/3", "2/3", 0.25]], "relaxed_in": "r²SCAN+rVV10", "starting_structure": "a calculated one from the Open Quantum Materials Database"}, "values": {"electron_mass_mₑ": 0.23, "electron_masses_by_direction_mₑ": {"in the ab plane": 0.26, "along c": 0.2}, "electron_density_of_states_mass_mₑ": 0.22, "effective_density_of_conduction_states_at_300_K_per_cm3": 2.6e+18, "conduction_bottom_at": "Γ", "distance_to_the_next_conduction_band_eV": 1.43, "hole_mass_mₑ": 2.0, "hole_masses_by_direction_mₑ": {"in the ab plane": 1.9, "along c": 2.3}, "hole_density_of_states_mass_mₑ": 3.9, "effective_density_of_valence_states_at_300_K_per_cm3": 1.9e+20, "valence_top_at": "M", "distance_to_the_next_valence_band_eV": 0.0}, "ground_state": {"method": "r²SCAN+rVV10", "program": "dft", "energy_above_hull_meV_per_atom": 29, "magnetic_order": "none"}, "notes_on_the_results": {"notes": ["With spin–orbit coupling the valence top is at H, so the holes' masses may differ from these.", "The gap of these bands, 0.28 eV, is well under HSE06's with spin–orbit coupling, 0.56, so a light band's mass is probably too light.", "The remaining notes are on the crystal's structure and ground state.", "The crystal lies 29 meV per atom above another structure of this formula, one from our own calculations in space group Pmmn.", "Another structure of this formula, one from the Materials Project in space group Fm-3m, lies 23 meV per atom below the crystal.", "In r²SCAN+rVV10, a gap as narrow as this crystal's is often half the real one, or less."], "on_the_method": {"known_error": "These bands' gap is far from HSE06's, which our tests don't cover, and a light band's mass can then be off by a factor of two or more."}}, "run_times": {"this_property": ["r²SCAN+rVV10 single point with band energies, 2 runs (8 atoms, 75 k-points): 15 s (bands at 13 k-points) and 19 s (bands at 24 k-points) on 4 vCPUs (Intel Xeon).", "r²SCAN+rVV10 single point with band energies, 4 runs (8 atoms, 75 k-points): from 10 s (bands at 79 k-points) to 30 s (bands at 320 k-points) on 16 vCPUs (Intel Xeon), summing to 66 s.", "BoltzTraP2, band interpolation and Boltzmann transport (8 atoms, 6 bands, 208 irreducible k-points): 14 s on 4 vCPUs (AMD EPYC).", "Together these used 21 vCPU-minutes."]}}